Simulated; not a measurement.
{"formula": "Sn4Se3S2", "space_group": "C2/m", "property": "surface energy and work function", "of": {"face": "(3 1 -2)", "termination": "S, with Sn4Se3 at 0.20 Å beneath it as cut"}, "method": {"name": "r²SCAN+rVV10 on a slab", "program": "dft", "known_error": "In our r²SCAN tests, work functions were 0.2 eV too low on average and up to 0.7 (37 faces of 16 crystals), and five elements' mean surface energies within 21% of measurement; compounds' are untested."}, "notes": ["The surface stress is rough: in our test on one face of a metal, it went from 0.8 to 1.9 N/m with the mesh and the thickness.", "The cut breaks 7.3 Sn–Se (2.82 to 2.99 Å) and 2.4 Sn–S (2.70 Å) bonds per nm², for the two new faces together.", "The slab is bare and stoichiometric. A learned potential (PET-OMat) chose its cut and starting positions, from which r²SCAN+rVV10 relaxed it. A reconstruction may have been missed, and no other thickness was tried.", "The values leave out spin–orbit coupling."], "caution": "Some of these results are doubtful; see the notes after them.", "structure": {"cell": {"a": 13.532, "b": 4.088, "c": 10.129, "beta": 121.91}, "sites": [["Sn", "4i", 0.2089, 0, 0.3165], ["Sn", "4i", 0.4007, 0, 0.1071], ["Se", "2a", 0, 0, 0], ["Se", "4i", 0.19, 0, 0.795], ["S", "4i", 0.3863, 0, 0.6133]], "relaxed_in": "r²SCAN+rVV10", "starting_structure": "a calculated one from the Alexandria database", "slab": {"atoms": 36, "thickness_A": 11.6, "surface_cell": {"a": 9.13, "b": 8.95, "gamma": 87.9}}}, "values": {"surface_energy_J_per_m2": 0.31, "work_function_eV": null, "tensile_surface_stress_averaged_over_directions_N_per_m": -0.5, "outer_atoms_move_out_from_slab_middle_A": {"S": 0.06}}, "ground_state": {"method": "r²SCAN+rVV10", "program": "dft", "energy_above_hull_meV_per_atom": 73, "magnetic_order": "none"}, "notes_on_the_results": {"notes": ["The crystal has next to no gap, but the slab has one of 0.64 eV, and its Fermi level is taken at the middle of that. So its levels are unreliable, and aren't given as values.", "Relaxing moves Se atoms by up to 1.2 Å, so the values are of a face that has rearranged, and may no longer end as it was cut.", "The atoms of so soft a crystal can stay where the learned potential left them, with forces under the limit, so the outer atoms' moves are unsure."]}, "run_times": {"this_property": ["The learned potential PET-OMat, first guess at the structure, which DFT may not use (9 atoms): 8 s on 4 vCPUs (AMD EPYC).", "The learned potential PET-OMat, screening and relaxations of candidate slabs, 4 runs (at most 112 atoms): from 36 s (1 face) to 8.6 min (18 faces) on 16 vCPUs, summing to 12 min.", "r²SCAN+rVV10 relaxation in a fixed cell, 5 runs (cell with vacuum): from 38 s (18 atoms, 45 k-points, 6 steps) to 2.3 min (36 atoms, 20 k-points, 17 steps) on 16 vCPUs, summing to 8.4 min.", "r²SCAN+rVV10 single point, 9 runs: from 31 s (9 atoms, 980 k-points) to 4.3 min (18 atoms, 560 k-points) on 16 vCPUs, summing to 11 min.", "r²SCAN+rVV10 single point with band energies (36 atoms, 42 k-points, bands at 17 k-points, cell with vacuum): 91 s on 16 vCPUs (AMD EPYC).", "Together these used 8.8 vCPU-hours.", "These runs were for 5 cuts of its faces together."]}}